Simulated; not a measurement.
{"formula": "Ba2Pt3Zn", "space_group": "Pmm2", "property": "Bader charges", "method": {"name": "r²SCAN, with Bader's analysis of the density", "program": "our DFT code", "known_error": "In our tests on over 100 crystals, our DFT code's and VASP's mean charges of an element differed by 0.01 e in the median, and by about 0.3 e at most, in perchlorates, where our DFT code's match a calculation with all the electrons."}, "notes": ["Sites are numbered by element in the order of the structure's list, and are given only where an element's atoms differ by 0.05 e or more.", "A Bader charge is not an oxidation state: in a salt it's usually smaller, and in an alloy it also counts how the atoms share the space.", "Our own script averages the atoms' charges, and gives any maximum of the density on a bond between two like atoms of a non-metal or metalloid to those atoms.", "Electrons between the atoms, as in an electride, count as an atom's unless the density has a maximum there.", "The values leave out spin–orbit coupling."], "values": {"mean_charges_e": {"Ba": 1.34, "Pt": -0.94, "Zn": 0.15}, "charges_of_unlike_sites_e": {"Pt1": -0.79, "Pt2": -1.09, "Pt3": -0.94}, "mean_basin_volumes_Å3": {"Ba": 26.0, "Pt": 28.3, "Zn": 19.2}}, "structure": {"cell": {"a": 4.427, "b": 4.576, "c": 7.714}, "sites": [["Ba", "1a", 0, 0, 0], ["Ba", "1c", 0.5, 0, 0.4737], ["Pt", "1b", 0, 0.5, 0.3234], ["Pt", "1b", 0, 0.5, 0.6606], ["Pt", "1d", 0.5, 0.5, 0.1448], ["Zn", "1d", 0.5, 0.5, 0.821]], "relaxed_in": "r²SCAN", "starting_structure": "a calculated one from the Alexandria database"}, "ground_state": {"method": "r²SCAN", "program": "our DFT code", "energy_above_hull_meV_per_atom": 80, "magnetic_order": "none"}, "run_times": {"this_property": ["Our DFT code, r²SCAN single point with Bader charges (6 atoms, 630 k-points): 79 s on 4 vCPUs (Intel Xeon)."]}}